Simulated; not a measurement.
{"series": "Responses to fields and strains: Fluorite oxides with 6 Ho on cation sites and 3 anion vacancies, in a cell of 32 formula units, stress-free", "what_changes": "the host", "about": "These values are gathered from the members' own records, and the series may have further members that aren't given here. A pair of members is compared in the methods that have both. The methods disagree on it if two put it in opposite orders, each by more than any stated margin, and it's otherwise too close to tell if one is within that margin. Signs are counted likewise. A percentage is null where the mean size is within the margin. Agreement between methods doesn't show that they're right.", "quantities": [{"quantity": "the polar phase's mean static permittivity", "methods_and_checks": ["DFT, for one domain at 0 K, from structures that the learned potential PET-MAD proposed. Each functional has its own relaxations. Against measurements, the static permittivity of stress-free cells in r²SCAN+rVV10 had errors of −31 to +145% (8 values) in HfO2 and its alloys and −11 to +27% (6 values) in ZrO2 and its alloys."], "members": [{"member": "Hf0.5Zr0.5O2", "note": "In every method the polar cell lies 31 to 34% of the way from the pure phase to the antipolar phase, so its piezoelectric constants can be far from an undistorted one's. Of two searches for the stress-free polar phase, before any neutral vacancy was added, the less distorted cell was kept, which lay 32% of the way to another phase or variant. The other, at 38%, was 20 meV per formula unit lower in r²SCAN+rVV10.", "r²SCAN+rVV10": 26.9, "r²SCAN": 25.7, "PBEsol": 28.2, "LDA": 34.1, "HSE06": 24.3}, {"member": "HfO2", "note": "In every method the polar cell lies 40 to 42% of the way from the pure phase to the tetragonal phase, so its piezoelectric constants can be far from an undistorted one's.", "r²SCAN+rVV10": 24.6, "r²SCAN": 24.8, "PBEsol": 27.4, "HSE06": 24.1}, {"member": "ZrO2", "note": "In every method the polar cell lies 37% of the way from the pure phase to the tetragonal phase, so its piezoelectric constants can be far from an undistorted one's. Of two searches for the stress-free polar phase, before any neutral vacancy was added, the less distorted cell was kept, which lay 37% of the way to another phase or variant. The other, at 41%, was 8 meV per formula unit lower in r²SCAN+rVV10.", "r²SCAN+rVV10": 29.0, "r²SCAN": 28.8, "PBEsol": 30.1, "HSE06": 27.3}], "agreement": {"margin": 0.3, "all methods": {"on_each_member's_sign": {"agree": 3, "disagree": 0}, "on_each_pair's_order": {"agree": 2, "disagree": 0, "too_close_to_tell": 1}}, "r²SCAN against r²SCAN+rVV10": {"on_each_member's_sign": {"agree": 3, "disagree": 0}, "on_each_pair's_order": {"agree": 3, "disagree": 0}, "mean_difference": -0.4, "mean_absolute_difference_as_percent_of_the_mean_size": 2.0, "mean_absolute_difference_in_changes_between_members_as_percent_of_their_mean_size": 31.8}, "PBEsol against r²SCAN+rVV10": {"on_each_member's_sign": {"agree": 3, "disagree": 0}, "on_each_pair's_order": {"agree": 3, "disagree": 0}, "mean_difference": 1.73, "mean_absolute_difference_as_percent_of_the_mean_size": 6.5, "mean_absolute_difference_in_changes_between_members_as_percent_of_their_mean_size": 38.6}, "HSE06 against r²SCAN+rVV10": {"on_each_member's_sign": {"agree": 3, "disagree": 0}, "on_each_pair's_order": {"agree": 2, "disagree": 0, "too_close_to_tell": 1}, "mean_difference": -1.6, "mean_absolute_difference_as_percent_of_the_mean_size": 6.0, "mean_absolute_difference_in_changes_between_members_as_percent_of_their_mean_size": 47.7}}}, {"quantity": "the polar phase's e33, in C/m²", "methods_and_checks": ["DFT, for one domain at 0 K, from structures that the learned potential PET-MAD proposed. Each functional has its own relaxations. Signs are for an axis along the polarisation, as counted from the fluorite structure. This quantity wasn't checked against measurements in HfO2 or ZrO2."], "members": [{"member": "Hf0.5Zr0.5O2", "note": "In every method the polar cell lies 31 to 34% of the way from the pure phase to the antipolar phase, so its piezoelectric constants can be far from an undistorted one's. Of two searches for the stress-free polar phase, before any neutral vacancy was added, the less distorted cell was kept, which lay 32% of the way to another phase or variant. The other, at 38%, was 20 meV per formula unit lower in r²SCAN+rVV10.", "r²SCAN": -0.26, "PBEsol": -0.18, "LDA": 0.57, "HSE06": -0.21}, {"member": "HfO2", "note": "In every method the polar cell lies 40 to 42% of the way from the pure phase to the tetragonal phase, so its piezoelectric constants can be far from an undistorted one's.", "r²SCAN": -0.13, "PBEsol": 0.06, "HSE06": -0.1}, {"member": "ZrO2", "note": "In every method the polar cell lies 37% of the way from the pure phase to the tetragonal phase, so its piezoelectric constants can be far from an undistorted one's. Of two searches for the stress-free polar phase, before any neutral vacancy was added, the less distorted cell was kept, which lay 37% of the way to another phase or variant. The other, at 41%, was 8 meV per formula unit lower in r²SCAN+rVV10.", "r²SCAN": -0.01, "PBEsol": 0.0, "HSE06": 0.05}]}, {"quantity": "the polar phase's d33 with its plane clamped, in pm/V", "methods_and_checks": ["DFT, for one domain at 0 K, from structures that the learned potential PET-MAD proposed. Each functional has its own relaxations. Signs are for an axis along the polarisation, as counted from the fluorite structure. This quantity wasn't checked against measurements in HfO2 or ZrO2."], "members": [{"member": "Hf0.5Zr0.5O2", "note": "In every method the polar cell lies 31 to 34% of the way from the pure phase to the antipolar phase, so its piezoelectric constants can be far from an undistorted one's. Of two searches for the stress-free polar phase, before any neutral vacancy was added, the less distorted cell was kept, which lay 32% of the way to another phase or variant. The other, at 38%, was 20 meV per formula unit lower in r²SCAN+rVV10.", "r²SCAN": -0.54, "PBEsol": -0.32, "LDA": 1.53, "HSE06": -0.42}, {"member": "HfO2", "note": "In every method the polar cell lies 40 to 42% of the way from the pure phase to the tetragonal phase, so its piezoelectric constants can be far from an undistorted one's.", "r²SCAN": -0.35, "PBEsol": 0.15, "HSE06": -0.25}, {"member": "ZrO2", "note": "In every method the polar cell lies 37% of the way from the pure phase to the tetragonal phase, so its piezoelectric constants can be far from an undistorted one's. Of two searches for the stress-free polar phase, before any neutral vacancy was added, the less distorted cell was kept, which lay 37% of the way to another phase or variant. The other, at 41%, was 8 meV per formula unit lower in r²SCAN+rVV10.", "r²SCAN": 0.0, "PBEsol": -0.03, "HSE06": 0.15}]}, {"quantity": "the tetragonal phase's mean static permittivity", "methods_and_checks": ["DFT, for one domain at 0 K, from structures that the learned potential PET-MAD proposed. Each functional has its own relaxations. Against measurements, the static permittivity of stress-free cells in r²SCAN+rVV10 had errors of −31 to +145% (8 values) in HfO2 and its alloys and −11 to +27% (6 values) in ZrO2 and its alloys."], "members": [{"member": "Hf0.5Zr0.5O2", "note": "In r²SCAN+rVV10 it's nearer to the cubic phase than to the tetragonal one. In every method the tetragonal cell has distorted with the cell's own period, and only 49 to 62% of the Hf and Zr that could have eight bonds keep them. That can halve its permittivity.", "r²SCAN+rVV10": 29.0, "r²SCAN": 30.8, "PBEsol": 31.2, "LDA": 27.9, "HSE06": 29.0}, {"member": "HfO2", "note": "In r²SCAN+rVV10 it's nearer to the cubic phase than to the tetragonal one. In every method the tetragonal cell has distorted with the cell's own period, and only 43 to 49% of the Hf and Zr that could have eight bonds keep them. That can halve its permittivity. The tetragonal phase's ions don't respond linearly to fields of ±1 MV/cm in r²SCAN+rVV10, so its linear values may hold only for much smaller ones.", "r²SCAN+rVV10": 28.8, "r²SCAN": 29.2, "PBEsol": 31.2, "LDA": 29.8, "HSE06": 27.9}, {"member": "ZrO2", "note": "In r²SCAN+rVV10 it's nearer to the cubic phase than to the tetragonal one. In r²SCAN, PBEsol, LDA and HSE06 the tetragonal cell has distorted with the cell's own period, and only 43 to 74% of the Hf and Zr that could have eight bonds keep them. That can halve its permittivity.", "r²SCAN+rVV10": 32.7, "r²SCAN": 33.0, "PBEsol": 35.3, "LDA": 30.9, "HSE06": 31.2}], "agreement": {"margin": 0.3, "all methods": {"on_each_member's_sign": {"agree": 3, "disagree": 0}, "on_each_pair's_order": {"agree": 2, "disagree": 1}}, "r²SCAN against r²SCAN+rVV10": {"on_each_member's_sign": {"agree": 3, "disagree": 0}, "on_each_pair's_order": {"agree": 2, "disagree": 0, "too_close_to_tell": 1}, "mean_difference": 0.833, "mean_absolute_difference_as_percent_of_the_mean_size": 2.8, "mean_absolute_difference_in_changes_between_members_as_percent_of_their_mean_size": 38.5}, "PBEsol against r²SCAN+rVV10": {"on_each_member's_sign": {"agree": 3, "disagree": 0}, "on_each_pair's_order": {"agree": 2, "disagree": 0, "too_close_to_tell": 1}, "mean_difference": 2.4, "mean_absolute_difference_as_percent_of_the_mean_size": 8.0, "mean_absolute_difference_in_changes_between_members_as_percent_of_their_mean_size": 10.3}, "LDA against r²SCAN+rVV10": {"on_each_member's_sign": {"agree": 3, "disagree": 0}, "on_each_pair's_order": {"agree": 2, "disagree": 0, "too_close_to_tell": 1}, "mean_difference": -0.633, "mean_absolute_difference_as_percent_of_the_mean_size": 4.3, "mean_absolute_difference_in_changes_between_members_as_percent_of_their_mean_size": 71.8}, "HSE06 against r²SCAN+rVV10": {"on_each_member's_sign": {"agree": 3, "disagree": 0}, "on_each_pair's_order": {"agree": 2, "disagree": 0, "too_close_to_tell": 1}, "mean_difference": -0.8, "mean_absolute_difference_as_percent_of_the_mean_size": 2.7, "mean_absolute_difference_in_changes_between_members_as_percent_of_their_mean_size": 38.5}}}, {"quantity": "the monoclinic phase's mean static permittivity", "methods_and_checks": ["DFT, for one domain at 0 K, from structures that the learned potential PET-MAD proposed. Each functional has its own relaxations. Against measurements, the static permittivity of stress-free cells in r²SCAN+rVV10 had errors of −31 to +145% (8 values) in HfO2 and its alloys and −11 to +27% (6 values) in ZrO2 and its alloys."], "members": [{"member": "Hf0.5Zr0.5O2", "r²SCAN+rVV10": 17.6, "r²SCAN": 18.0, "PBEsol": 18.5, "LDA": 17.5, "HSE06": 17.4}, {"member": "HfO2", "r²SCAN+rVV10": 16.6, "r²SCAN": 17.1, "PBEsol": 17.5, "LDA": 16.7, "HSE06": 16.5}, {"member": "ZrO2", "r²SCAN+rVV10": 18.7, "r²SCAN": 19.1, "PBEsol": 19.5, "LDA": 18.4, "HSE06": 18.5}], "agreement": {"margin": 0.2, "all methods": {"on_each_member's_sign": {"agree": 3, "disagree": 0}, "on_each_pair's_order": {"agree": 3, "disagree": 0}}, "r²SCAN against r²SCAN+rVV10": {"on_each_member's_sign": {"agree": 3, "disagree": 0}, "on_each_pair's_order": {"agree": 3, "disagree": 0}, "mean_difference": 0.433, "mean_absolute_difference_as_percent_of_the_mean_size": 2.5, "mean_absolute_difference_in_changes_between_members_as_percent_of_their_mean_size": 4.8}, "PBEsol against r²SCAN+rVV10": {"on_each_member's_sign": {"agree": 3, "disagree": 0}, "on_each_pair's_order": {"agree": 3, "disagree": 0}, "mean_difference": 0.867, "mean_absolute_difference_as_percent_of_the_mean_size": 4.9, "mean_absolute_difference_in_changes_between_members_as_percent_of_their_mean_size": 4.8}, "LDA against r²SCAN+rVV10": {"on_each_member's_sign": {"agree": 3, "disagree": 0}, "on_each_pair's_order": {"agree": 3, "disagree": 0}, "mean_difference": -0.1, "mean_absolute_difference_as_percent_of_the_mean_size": 0.9, "mean_absolute_difference_in_changes_between_members_as_percent_of_their_mean_size": 19.0}, "HSE06 against r²SCAN+rVV10": {"on_each_member's_sign": {"agree": 3, "disagree": 0}, "on_each_pair's_order": {"agree": 3, "disagree": 0}, "mean_difference": -0.167, "mean_absolute_difference_as_percent_of_the_mean_size": 0.9, "mean_absolute_difference_in_changes_between_members_as_percent_of_their_mean_size": 4.8}}}]}